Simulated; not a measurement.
{"what": "The passage of one F atom through hexagonal bilayer SiO₂ with no defect.", "series": ["Non-metal atoms through hexagonal bilayer SiO₂ with no defect (the atom changes)", "F atoms through openings in hexagonal bilayer SiO₂ (the opening changes)", "F atoms through sheets with no defect (the sheet changes)"], "method": "Plane-wave PAW DFT in VASP 6.6.1, with Gaussian smearing of 0.01 eV, and a correction of the energy for the cell's dipole. Structures, and every value that names no other method, are from r²SCAN+rVV10 on Γ alone, at its own lattice constant. Structures, paths and vibrations are on quicker settings (450 eV, coarser grids and softer datasets), and the values under energies are single points at 500 eV. At each minimum and top the next lower total moment was tried too. So was the next higher, if the free guest and the empty sheet have that much, if moments were opposed, or if the gap for turning a spin was under 1.2 eV. Where a low-lying state had two or more unpaired electrons on separate atoms, one start with those opposed was tried as well. The values of HSE06+D3(BJ), rev-vdW-DF2, RPBE+D3(0) are single points at those structures, from r²SCAN+rVV10's lowest spin state and any of another total within 0.4 eV, and not their own minima or saddles. D3 is added by the library dftd3, with no three-body term. The periodic cell is neutral, with one guest, and the sheet free-standing, with no substrate or field. Spin is collinear, with no spin–orbit coupling. Energies are static, with no zero-point or thermal terms, except where they say so.", "search": "The learned potential PET-MAD-S 1.6 proposed the structures: it dropped the atom on up to ten spots of each face (or of one, where they're alike) and put it at 16 random places in the sheet, all within 3.2 Å of the cell's middle. The minima and tops given here were then relaxed in r²SCAN+rVV10, with every atom free and the cell fixed, by our own optimiser. A hop's images were roughly relaxed across it, each with a spring to its proposed place, and its saddle was then converged with no spring. A saddle's order was tested only in the guest's own vibrations. The atom was also dropped on any of the usual sites that those lacked in r²SCAN+rVV10 itself, and straight over the potential's best landing if that lay within the sheet and no other drop had reached it. The potential disfavours an unbonded atom, so DFT also followed the way straight through the widest channel. The path is the lowest over all those hops, which may be joined through copies by symmetry. Hops that looked far lower than the highest weren't climbed. No path was tried on which the atom stays behind in place of one of the sheet's, or carries one away, so a lower route may exist.", "lab_check": "This kind missed its only measured barrier: r²SCAN+rVV10 gives 4.2 eV for H through flat graphene, four times the 1.0 eV that one lab infers for it (Sun et al., arXiv:1912.09220), perhaps of another process. H's binding to graphene is within 3% of a value inferred from its lifetime on graphite, and Si's bond in graphene's vacancy within 4% of its imaged length. Six of seven observed sites or moments are right. The exception is H on h-BN, which is seen on B in a thin film, and here rests unbonded. Nothing is checked for the chalcogenides, or for a barrier at a defect.", "known_errors": "The search can miss a lower path or minimum. Two random cases that were searched again, harder and from another seed, gave the same within 1 meV, which is too few to say how often. The cell's size is still untested for atoms. The other functionals are at the main one's lattice constant, so part of their spread is strain. In graphene and h-BN, RPBE gains about 0.8 eV for each Å by which the sheet's bonds lengthen in all, which can be most of a low barrier, and rev-vdW-DF2 a third of that. ", "definitions": "A minimum counts if the guest has pulled none of the sheet's atoms from its place, or else only where no other was found. A landing is the lowest such one that an atom dropped from that side relaxed into, which can lie within the sheet, or any lower one on the paths at over 2.6 Å from the middle on that side, if the way from there has the same top. A barrier is the path's top over that landing, so it leaves out the energy to get away again afterwards. The binding energy is the free atom's and the empty sheet's, less that of the deepest minimum that counts, which needn't lie on the path. A height is over the sheet's middle plane, as that lies about the atom.", "doubts": ["Some of these results are doubtful; see the notes after them."], "empty_sheet": {"cell": "Si28O56", "lattice_constant_A": 5.261, "faces_are_alike": true, "widest_straight_channel_radius_to_the_nuclei_A": 2.61, "cell_moment_muB": 0, "gap_between_the_cells_levels_at_Γ_eV": {"r²SCAN+rVV10": 6.09, "HSE06+D3(BJ)": 7.34}}, "free_atom_moment_muB": {"r²SCAN+rVV10": 1.0, "HSE06+D3(BJ)": 1.0, "rev-vdW-DF2": 1.0, "RPBE+D3(0)": 1.0}, "outcome": "The top lies between the bonded atom and the unbonded one, so the barrier is that of getting off the landing, and not the opening's own. The atom passes the sheet's middle with no covalent bond, at about -0.37 eV from the free atom, in r²SCAN+rVV10 on the quicker settings.", "energies": {"barrier_from_above_eV": {"r²SCAN+rVV10": 0.91, "HSE06+D3(BJ)": 1.09, "rev-vdW-DF2": 0.72, "RPBE+D3(0)": 0.95}, "binding_energy_eV": {"r²SCAN+rVV10": 1.03, "HSE06+D3(BJ)": 0.81, "rev-vdW-DF2": 1.18, "RPBE+D3(0)": 1.09}, "top_over_the_free_atom_eV": {"r²SCAN+rVV10": -0.12, "HSE06+D3(BJ)": 0.28, "rev-vdW-DF2": -0.46, "RPBE+D3(0)": -0.14}, "deepest_minimum_over_half_a_molecule_of_F₂_eV": {"r²SCAN+rVV10": -0.18, "HSE06+D3(BJ)": -0.05, "rev-vdW-DF2": 0.0, "RPBE+D3(0)": -0.11}, "top_over_half_a_molecule_of_F₂_eV": {"r²SCAN+rVV10": 0.73, "HSE06+D3(BJ)": 1.04, "rev-vdW-DF2": 0.71, "RPBE+D3(0)": 0.84}}, "agreement": {"barrier_from_above": "The 4 functionals span 0.37 eV (41% of r²SCAN+rVV10's value), and agree on the sign.", "binding_energy": "The 4 functionals span 0.37 eV (36% of r²SCAN+rVV10's value), and agree on the sign.", "top_over_the_free_atom": "The 4 functionals span 0.74 eV (617% of r²SCAN+rVV10's value), and differ in sign."}, "the_guest's_vibrations_per_cm": {"about": "Harmonic, and negative where imaginary. The sheet is held still, so the top's lowest, which is taken as the one along the path, can be real. Those under about 100, or 200 for H, are within the noise.", "at_the_landing_from_above": [227, 236, 726], "at_the_top": [101, 342, 547]}, "what_zero_point_energy_would_add_to_the_barrier_eV": -0.02, "rates": {"about": "Passages a second of an atom at the upper landing, by harmonic transition-state theory with no tunnelling: the prefactor times exp(−barrier/kT). The prefactor has only the guest's own vibrations and zero-point energy, with the sheet held still and soft or imaginary modes taken as at least 50 cm⁻¹, so it's rough, by a factor of ten or more. It leaves out getting away on the far side, and the atom's leaving, pairing or etching the sheet by easier ways.", "at_25_C": {"log10_of_the_prefactor_per_s": 12.9, "log10_of_the_rate_per_s": {"r²SCAN+rVV10": -2.5, "HSE06+D3(BJ)": -5.5, "rev-vdW-DF2": 0.7, "RPBE+D3(0)": -3.2}, "spread_in_decades": 6.3}, "at_400_C": {"log10_of_the_prefactor_per_s": 12.8, "log10_of_the_rate_per_s": {"r²SCAN+rVV10": 6.0, "HSE06+D3(BJ)": 4.7, "rev-vdW-DF2": 7.4, "RPBE+D3(0)": 5.7}, "spread_in_decades": 2.8}}, "landing_from_above": {"height_A": 4.3, "nearest_neighbours_A": {"Si": [1.58]}, "moment_in_the_guest's_paw_sphere_muB": 0.0, "guest_bader_charge_e": -0.84, "largest_move_of_a_sheet_atom_A": 1.11, "sheet_bonds_opened": ["O–Si from 1.61 to 2.85 Å"], "cell_moment_muB": {"r²SCAN+rVV10": 1.0, "HSE06+D3(BJ)": 1.0, "rev-vdW-DF2": 1.0, "RPBE+D3(0)": 1.0}, "gap_between_the_cells_levels_at_Γ_eV": {"r²SCAN+rVV10": 1.65, "HSE06+D3(BJ)": 3.23}}, "top_of_the_path": {"height_A": 2.87, "nearest_neighbours_A": {"Si": [1.69]}, "moment_in_the_guest's_paw_sphere_muB": 0.24, "guest_bader_charge_e": -0.67, "largest_move_of_a_sheet_atom_A": 0.65, "cell_moment_muB": {"r²SCAN+rVV10": 1.0, "HSE06+D3(BJ)": 1.0, "rev-vdW-DF2": 1.0, "RPBE+D3(0)": 1.0}, "gap_between_the_cells_levels_at_Γ_eV": {"r²SCAN+rVV10": 0.94, "HSE06+D3(BJ)": 2.27}, "energy_of_deforming_the_sheet_alone_eV": 2.58}, "held_in_the_widest_channel": {"about": "In r²SCAN+rVV10 on the quicker settings, with the atom held at the height at which that is narrowest, and all else roughly relaxed on a spring. It needn't be a minimum or a saddle.", "over_the_free_atom_eV": -0.46}, "path": {"about": "From above to below, in r²SCAN+rVV10 on the quicker settings. Energies count from the landing from above, and the images' include the smearing's entropy. Images are only roughly relaxed, on springs, and can lie a few per cent over a saddle. Of two humps in a hop that mirror each other only one was climbed.", "steps": [{"minimum_eV": 0.0, "height_A": 4.3, "nearest_neighbours_A": {"Si": [1.58]}}, {"hop": "climbed", "top_eV": 0.93, "images_height_A": [4.3, 4.22, 4.03, 3.65, 3.33, 3.03, 2.87, 2.37, 2.01, 1.64, 1.32, 0.85, 0.47, 0.14, -0.0, -0.19, -0.62, -1.0, -1.35, -1.64, -2.02, -2.37, -2.73, -3.02, -3.33, -3.65, -4.03, -4.21, -4.3], "images_eV": [0.0, 0.1, 0.37, 0.69, 0.71, 0.82, 0.93, 0.88, 0.76, 0.58, 0.44, 0.64, 0.4, 0.4, 0.45, 0.42, 0.48, 0.36, 0.44, 0.58, 0.76, 0.88, 0.92, 0.81, 0.71, 0.7, 0.37, 0.1, 0.0], "images_cell_moment_muB": [1.0, 1.0, 1.0, 1.0, 1.0, 1.0, 1.0, 1.0, 1.0, 1.0, 1.0, 1.0, 1.0, 1.0, 1.0, 1.0, 1.0, 1.0, 1.0, 1.0, 1.0, 1.0, 1.0, 1.0, 1.0, 1.0, 1.0, 1.0, 1.0], "its_dips_relaxed": [{"minimum_eV": 0.34, "height_A": 1.11, "nearest_neighbours_A": {"O": [2.09], "Si": [2.55, 2.55]}}, {"minimum_eV": 0.29, "height_A": 0.0, "nearest_neighbours_A": {"O": [2.1], "Si": [2.68, 2.69]}}]}, {"minimum_eV": 0.0, "height_A": -4.3, "nearest_neighbours_A": {"Si": [1.58]}}]}, "structures": {"about": "Cartesian positions in Å, from r²SCAN+rVV10, of the guest and then of 24 of the sheet's atoms about its way.", "cell": [[13.154, 4.557, 0.0], [-10.523, 9.113, 0.0], [0.0, 0.0, 18.0]], "empty": ["O 1.33 2.30 2.15", "O 1.30 2.26 -2.15", "O 2.61 0.00 2.15", "O 2.65 0.00 -2.15", "O -1.30 2.26 2.15", "O -1.33 2.30 -2.15", "Si -2.63 -1.52 1.61", "O -2.63 -1.52 0.00", "Si -2.63 -1.52 -1.61", "Si 0.00 -3.04 1.61", "O 0.00 -3.04 0.00", "Si 0.00 -3.04 -1.61", "O -1.30 -2.26 2.15", "O -1.33 -2.30 -2.15", "Si -2.63 1.52 1.61", "O -2.63 1.52 0.00", "Si -2.63 1.52 -1.61", "O -2.65 0.00 2.15", "O -2.61 0.00 -2.15", "Si 2.63 -1.52 1.61", "O 2.63 -1.52 0.00", "Si 2.63 -1.52 -1.61", "O 1.33 -2.30 2.15", "O 1.30 -2.26 -2.15"], "landing_from_above": ["F 0.04 -3.05 4.30", "O 1.35 2.33 2.14", "O 1.28 2.22 -2.16", "O 2.54 -0.02 2.09", "O 2.69 -0.01 -2.13", "O -1.28 2.22 2.14", "O -1.35 2.34 -2.17", "Si -2.59 -1.55 1.62", "O -2.49 -1.61 0.00", "Si -2.61 -1.53 -1.61", "Si 0.00 -3.04 2.72", "O -0.10 -2.87 -0.12", "Si 0.00 -3.02 -1.78", "O -1.30 -2.20 2.30", "O -1.37 -2.33 -2.27", "Si -2.63 1.52 1.60", "O -2.63 1.56 -0.01", "Si -2.63 1.53 -1.62", "O -2.70 -0.01 2.09", "O -2.56 0.00 -2.11", "Si 2.59 -1.55 1.59", "O 2.54 -1.60 -0.02", "Si 2.63 -1.54 -1.63", "O 1.36 -2.36 2.22", "O 1.32 -2.25 -2.27"], "top_of_the_path": ["F -0.08 -1.67 2.84", "O 1.25 2.22 2.13", "O 1.29 2.28 -2.16", "O 2.50 -0.09 2.12", "O 2.63 0.00 -2.23", "O -1.35 2.30 2.15", "O -1.33 2.30 -2.15", "Si -2.82 -1.51 1.57", "O -2.78 -1.49 -0.02", "Si -2.68 -1.50 -1.64", "Si 0.12 -2.95 1.77", "O -0.07 -2.80 0.15", "Si 0.00 -2.94 -1.46", "O -1.68 -2.62 2.08", "O -1.31 -2.21 -2.08", "Si -2.63 1.50 1.60", "O -2.63 1.48 -0.01", "Si -2.64 1.52 -1.62", "O -2.58 -0.03 2.15", "O -2.67 0.01 -2.18", "Si 2.82 -1.58 1.55", "O 2.89 -1.43 -0.05", "Si 2.71 -1.50 -1.64", "O 1.76 -2.73 1.91", "O 1.35 -2.26 -2.03"]}, "notes_on_the_results": {"doubts": ["Another proposed path gave no reliable top, and could be lower."]}, "run_times": ["r²SCAN+rVV10 relaxations of the perfect sheet's unit in VASP, at eight lattice constants (12 atoms): 2,775 s on 8 vCPUs (AMD EPYC).", "r²SCAN+rVV10 relaxation in VASP, with any trials of other spin states, 8 runs (84 to 85 atoms): 562 to 8,815 s each on 16 vCPUs (AMD EPYC, Intel Xeon).", "a search for resting places and paths, by the learned potential PET-MAD-S 1.6 (85 atoms): 173 s on 8 vCPUs (Intel Xeon).", "r²SCAN+rVV10 relaxation of one image across its path, in VASP, 132 runs (85 atoms): 543 to 11,193 s each on 16 vCPUs (AMD EPYC, Intel Xeon).", "r²SCAN+rVV10 search for a saddle in VASP, with the guest's vibrations and any trials of other spin states there, 3 runs (85 atoms): 4,578 to 8,420 s each on 16 vCPUs (AMD EPYC, Intel Xeon).", "r²SCAN+rVV10 search for a saddle in VASP, which didn't settle, 4 runs (85 atoms): 3,906 to 8,440 s each on 16 vCPUs (AMD EPYC, Intel Xeon).", "a relaxation of a path's image in VASP, with no result: 7,948 s on 16 vCPUs (Intel Xeon).", "single points in VASP, with any trials of other spin states, by r²SCAN+rVV10, rev-vdW-DF2, RPBE+D3(0), 3 runs (84 to 85 atoms): 644 to 1,934 s each on 16 vCPUs (AMD EPYC, Intel Xeon).", "single points in VASP, with any trials of other spin states, by r²SCAN+rVV10, HSE06+D3(BJ), 3 runs (84 to 85 atoms): 429 to 1,529 s each on 32 vCPUs (Intel Xeon).", "single points in VASP, with any trials of other spin states, by r²SCAN+rVV10 (84 atoms): 413 s on 16 vCPUs (AMD EPYC).", "the guest's vibrations by finite differences, in r²SCAN+rVV10, in VASP (85 atoms): 1,196 s on 16 vCPUs (Intel Xeon).", "single points in VASP, with any trials of other spin states, by r²SCAN+rVV10, rev-vdW-DF2, RPBE+D3(0), 2 runs (1 to 2 atoms): 276 to 626 s each on 8 vCPUs (AMD EPYC, Intel Xeon).", "single points in VASP, with any trials of other spin states, by r²SCAN+rVV10, HSE06+D3(BJ), 2 runs (1 to 2 atoms): 184 to 289 s each on 8 vCPUs (AMD EPYC, Intel Xeon).", "single points in VASP, with any trials of other spin states, by r²SCAN+rVV10 (1 atoms): 207 s on 8 vCPUs (AMD EPYC).", "r²SCAN+rVV10 relaxation in VASP, with any trials of other spin states (2 atoms): 161 s on 8 vCPUs (Intel Xeon)."]}